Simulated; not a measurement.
{"formula": "Ba2B10O17", "space_group": "P-1", "property": "relaxed structure and ground state", "method": {"name": "r²SCAN0", "program": "dft", "in_general": "The crystal is relaxed with density functional theory in a plane-wave PAW code, using r²SCAN0, a hybrid of r²SCAN with a quarter of exact exchange, with spin. DFT starts from a learned potential's guess (PET-MAD or PET-OMat) where that lies near the starting structure, and from the starting structure too where the guess goes far. A few collinear magnetic orders are tried wherever a moment survives, and the relaxation keeps the starting symmetry unless such an order lowers it. All this is at 0 K, for perfectly ordered crystals, without zero-point energy, spin–orbit coupling, a Hubbard U or long-range dispersion forces. Here r²SCAN relaxes each crystal first and searches its magnetic orders. r²SCAN0 then relaxes it again on a coarser k-mesh, and its energy is corrected to the usual mesh by the change that r²SCAN shows between the two. In HSE06, where we tested it, that leaves an error of about 2 meV per atom in an insulator, and up to 20 in a metal. Where both functionals give a crystal no moments and a gap of over 0.15 eV, and r²SCAN shows that the coarser mesh displaces its structure, that is corrected in the same way."}, "values": {"volume_Å3_per_atom": 10.63, "density_g_per_cm3": 3.53, "formation_energy_eV_per_atom": -2.828, "band_gap_eV": 8.77, "least_direct_gap_eV": 8.88, "magnetic_order": "none"}, "structure": {"cell": {"a": 6.701, "b": 9.882, "c": 10.053, "alpha": 76.18, "beta": 82.78, "gamma": 72.9}, "sites": [["Ba", "2i", 0.2284, 0.4773, 0.2081], ["Ba", "2i", 0.2481, 0.0213, 0.2783], ["B", "2i", 0.0146, 0.7683, 0.4742], ["B", "2i", 0.1367, 0.2501, 0.9804], ["B", "2i", 0.2146, 0.7067, 0.8838], ["B", "2i", 0.2363, 0.5044, 0.5307], ["B", "2i", 0.2462, 0.108, 0.698], ["B", "2i", 0.2677, 0.9916, 0.9534], ["B", "2i", 0.2732, 0.7994, 0.6299], ["B", "2i", 0.3012, 0.3887, 0.7826], ["B", "2i", 0.3571, 0.2439, 0.4763], ["B", "2i", 0.5012, 0.7301, 0.0118], ["O", "2i", 0.0506, 0.1344, 0.66], ["O", "2i", 0.0673, 0.6638, 0.975], ["O", "2i", 0.1325, 0.0988, 0.0088], ["O", "2i", 0.1206, 0.6239, 0.4486], ["O", "2i", 0.1603, 0.3119, 0.8334], ["O", "2i", 0.1571, 0.7778, 0.7537], ["O", "2i", 0.1664, 0.2312, 0.4301], ["O", "2i", 0.1678, 0.8289, 0.5154], ["O", "2i", 0.2489, 0.4974, 0.6676], ["O", "2i", 0.2983, 0.2614, 0.0547], ["O", "2i", 0.3204, 0.01, 0.8158], ["O", "2i", 0.3616, 0.8671, 0.0397], ["O", "2i", 0.3457, 0.3953, 0.4689], ["O", "2i", 0.3963, 0.1587, 0.6145], ["O", "2i", 0.4126, 0.67, 0.9215], ["O", "2i", 0.4745, 0.8024, 0.6255], ["O", "2i", 0.4705, 0.372, 0.8509]], "relaxed_in": "r²SCAN0", "starting_structure": "a measured one from the Crystallography Open Database", "before_relaxation": {"space_group": "P-1", "cell": {"a": 6.713, "b": 9.87, "c": 10, "alpha": 76.86, "beta": 83.2, "gamma": 73.33}, "sites": [["Ba", "2i", 0.2269, 0.4766, 0.2026], ["Ba", "2i", 0.2517, 0.0198, 0.2783], ["B", "2i", 0.0182, 0.7677, 0.4733], ["B", "2i", 0.1418, 0.2532, 0.9828], ["B", "2i", 0.2059, 0.7041, 0.8825], ["B", "2i", 0.2378, 0.5043, 0.5288], ["B", "2i", 0.2439, 0.1106, 0.6989], ["B", "2i", 0.2587, 0.995, 0.9553], ["B", "2i", 0.2772, 0.8027, 0.6299], ["B", "2i", 0.3035, 0.3872, 0.7813], ["B", "2i", 0.3543, 0.2433, 0.4757], ["B", "2i", 0.487, 0.7331, 0.0173], ["O", "2i", 0.0475, 0.135, 0.6623], ["O", "2i", 0.0517, 0.6559, 0.9628], ["O", "2i", 0.123, 0.1037, 0.0101], ["O", "2i", 0.1233, 0.6236, 0.4456], ["O", "2i", 0.1565, 0.3162, 0.8349], ["O", "2i", 0.157, 0.7825, 0.7529], ["O", "2i", 0.1627, 0.2303, 0.429], ["O", "2i", 0.1735, 0.8308, 0.5133], ["O", "2i", 0.248, 0.4976, 0.6664], ["O", "2i", 0.3154, 0.2558, 0.0539], ["O", "2i", 0.3202, 0.0135, 0.8183], ["O", "2i", 0.3457, 0.8702, 0.0435], ["O", "2i", 0.3471, 0.3961, 0.4653], ["O", "2i", 0.3942, 0.1611, 0.6153], ["O", "2i", 0.3974, 0.6653, 0.9311], ["O", "2i", 0.4782, 0.8061, 0.6269], ["O", "2i", 0.4793, 0.3664, 0.8446]]}}, "measured": ["Measured at an unlisted temperature: a = 6.713 Å, b = 9.870 Å, c = 10.000 Å, α = 76.86°, β = 83.20° and γ = 73.33° (Liu et al., Dalton Transactions, 2014; COD 7031260). The relaxed volume is 0.1% smaller. In the measured cell, the relaxed fractional coordinates put every atom within 0.21 Å of its measured place."], "notes_on_the_results": {"notes": ["Relaxed Ba₂B₁₀O₁₇: space group P-1, 58 atoms in the primitive cell, 10.63 Å³ per atom, 3.53 g/cm³", "Neighbours: Ba1 and Ba2 have 10 O at 2.69 to 3.25 Å [1 more O at 3.36 to 3.44 Å]. B1, B2, B9 and B10 have 4 O at 1.44 to 1.50 Å. B3, B4, B5, B6, B7 and B8 have 3 O at 1.35 to 1.39 Å. O1, O2, O3, O4, O5, O6, O8, O11, O12, O15 and O17 have 2 B at 1.35 to 1.50 Å (119 to 137° apart) and 1 Ba at 2.73 to 3.04 Å. O7 and O10 have 2 B at 1.44 to 1.46 Å (119 to 121° apart) and 2 Ba at 2.75 to 2.97 Å. O9 has 2 B at 1.37 and 1.38 Å (136° apart) and 1 Ba at 3.24 Å. O13 and O14 have 2 B at 1.35 to 1.46 Å (122 to 139° apart) and 1 Ba at 2.69 to 2.70 Å. O16 has 2 B at 1.35 and 1.47 Å (127° apart) and 2 Ba at 3.13 and 3.25 Å. The shortest Ba–B distance is 3.13 Å.", "Formation energy: −2.828 eV per atom, from bcc Ba (space group Im-3m), α-rhombohedral B (space group R-3m) and O₂ molecules.", "Magnetism: no moments.", "r²SCAN had relaxed the crystal to 10.79 Å³ per atom.", "Band gap (r²SCAN0): 8.77 eV, indirect, from the zone-boundary point k = (0.5, 0, 0) to Γ. The least direct gap is 8.88 eV, at Γ. On this structure r²SCAN's gap is 6.52 eV, and its least direct gap is 6.63 eV. Here k is in the reciprocal axes of the conventional cell."]}, "run_times": {"this_calculation": ["The learned potential PET-MAD, first guess at the structure, which DFT may not use (58 atoms): 33 s on 4 vCPUs (AMD EPYC).", "r²SCAN single point, 2 runs (58 atoms): 19 s (18 k-points, spin-polarised) and 29 s (72 k-points) on 16 vCPUs (AMD EPYC).", "r²SCAN single point, 2 runs (58 atoms): 17 s (8 k-points) and 70 s (72 k-points) on 4 vCPUs.", "r²SCAN relaxation (58 atoms, 18 k-points, 8 steps): 24 s on 16 vCPUs (AMD EPYC).", "r²SCAN0 relaxation (58 atoms, 8 k-points, 7 steps): 1.9 min on 16 vCPUs (AMD EPYC).", "r²SCAN single point with band energies (58 atoms, 18 k-points, bands at 77 k-points): 28 s on 16 vCPUs (AMD EPYC).", "r²SCAN single point with band energies, 2 runs (58 atoms, 18 k-points): 36 s (bands at 15 k-points) and 41 s (bands at 29 k-points) on 4 vCPUs.", "r²SCAN0 single point with band energies (58 atoms, 12 k-points, bands at 2 k-points): 52 s on 32 vCPUs (Intel Xeon).", "Together these used 98 vCPU-minutes."]}}